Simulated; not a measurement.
{"formula": "BaPbF6", "space_group": "R-3m", "property": "lattice thermal conductivity", "of": {"temperature_K": 300}, "method": {"name": "harmonic phonons by finite displacements in r²SCAN", "program": "Our DFT code for the forces and phonopy 4.13 for the interpolation, with our own scripts for the force constants and sums", "known_error": "In our tests of r²SCAN, 11 of 136 crystals with a measured structure had an imaginary mode, and in 7 crystals whose lowest mode was at 20i to 73i cm⁻¹, VASP's lay within 9 cm⁻¹ of it."}, "notes": ["The vibrations are calculated without spin–orbit coupling, which can shift them with such heavy atoms.", "The remaining notes are on the crystal's structure and ground state.", "A real form can lie above another if it is made at high pressure or temperature. DFT can also misrank two forms, as r²SCAN puts rutile above anatase, and hcp Co above bcc.", "The gap of a halide in r²SCAN is typically 25 to 35% too narrow, by our tests."], "caution": "Some of these results are doubtful; see the notes after them.", "values": {"conductivity_W_per_m_K": null}, "structure": {"cell": {"a": 7.607, "c": 7.592}, "sites": [["Ba", "3a", 0, 0, 0], ["Pb", "3b", 0, 0, 0.5], ["F", "18h", 0.1213, 0.8787, 0.674]], "relaxed_in": "r²SCAN", "starting_structure": "a calculated one from the Materials Project"}, "ground_state": {"method": "r²SCAN", "program": "our DFT code", "energy_above_hull_meV_per_atom": 12, "magnetic_order": "none"}, "notes_on_the_results": {"notes": ["No conductivity was calculated, since the Boltzmann equation needs every phonon to be real.", "There are imaginary modes at 2 of the 6 wavevectors that were calculated. The lowest calculated mode is 63i cm⁻¹ at Γ. It has 100% of its kinetic energy on F, and moves the atoms mostly perpendicular to c. F moves furthest. So the crystal would distort at 0 K, unless zero-point motion prevents it. Heat can make such a structure stable, which harmonic phonons can't show.", "The remaining notes are on the crystal's structure and ground state.", "The crystal lies 12 meV per atom above another structure of this formula, one built by analogy with a form of BaSnF₆, in space group R-3."]}, "run_times": {"this_property": ["Our DFT code, r²SCAN single point, 28 runs: from 8 s (8 atoms, 128 k-points) to 26 s (16 atoms, 64 k-points) on 4 vCPUs (AMD EPYC), summing to 9.8 min.", "Our DFT code, r²SCAN single point, 11 runs (32 atoms, 32 k-points): 13 to 16 s each on 16 vCPUs (AMD EPYC), summing to 2.7 min.", "Our DFT code, r²SCAN DFPT permittivity and Born charges with their ground state (8 atoms, 108 k-points, further k-points of its own for the field's response): 17 s on 4 vCPUs (AMD EPYC).", "phonopy, phonon spectrum and thermal properties from given force constants (8 atoms): 1 s on 4 vCPUs (AMD EPYC).", "phonopy, phonon density of states from given force constants (8 atoms): 1 s on 4 vCPUs (AMD EPYC).", "Together these used 83 vCPU-minutes."]}}